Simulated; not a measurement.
{"formula": "ScPt2Zn", "space_group": "Pmmn", "property": "optical response and colour of a metal", "method": {"name": "r²SCAN", "program": "dft", "known_error": "In our tests on 21 metals, its reflectance near 633 nm missed the measured one by 4 percentage points in the median, but by 19 to 28 in copper, TiN and AuAl₂, and in an earlier test by 38 in VN."}, "notes": ["The spectrum is that of independent particles, without local fields or spin–orbit coupling. The free electrons' damping isn't calculated, but taken as 0.1 eV. The transitions between bands are smeared by 0.1 eV, and their lifetimes, which would smooth peaks and dips, are left out.", "A reflectance is a flat surface's at normal incidence, and the colour is that of its mirror reflection in daylight. They and ε are means over polarisations. The film is free-standing and has that mean ε, and the sunlight is AM1.5G. The sphere is far smaller than the wavelength, and a value for a range is a mean over photon energy.", "The lowest plasmon is taken as the first energy at which ε₁ rises through zero with an ε₂ under 2, or under 5 if that zero is sharp. The strongest peak of energy loss can lie far higher. Over 8 eV ε₁ often grazes zero, so the plasmon can be many eV wide, and another zero could have counted. Its energy hasn't been tested against measurement."], "caution": "The crystal's structure or ground state is in some doubt; see the notes after the results.", "values": {"unscreened_plasma_energy_of_free_electrons_eV": 5.79, "least_unscreened_plasma_energy_over_polarisations_eV": 4.6, "polarisation_of_plasmon_and_onset": "along a", "lowest_plasmon_eV": 12.32, "interband_onset_eV": null, "reflectance_percent": {"450 nm": 47, "550 nm": 56, "633 nm": 64, "650 nm": 65}, "permittivity_at_633_nm": {"ε1": -7.4, "ε2": 18}, "interband_ε2": {"0.5 eV": 33, "0.75 eV": 31, "1 eV": 28, "1.25 eV": 23, "1.5 eV": 26, "2 eV": 17, "3 eV": 12, "5 eV": 9.6}, "plasmonic_quality_−ε1/ε2_at_633_nm": 0.41, "colour_CIELAB": {"L*": 80, "a*": 2, "b*": 9, "C*": 10}, "sunlight_absorbed_by_an_opaque_piece_percent": 38, "daylight_through_a_10_nm_film_percent": 29, "width_of_hyperbolic_range_eV": 0.0, "absorption_of_a_small_sphere_in_water_um2_per_um3": {"400 to 700 nm": 18, "700 to 1350 nm": 4.4}, "mean_interband_ε2_from_800_to_2500_nm": 28}, "structure": {"origin_choice": 2, "cell": {"a": 4.619, "b": 5.726, "c": 4.768}, "sites": [["Sc", "2a", 0.25, 0.25, 0.1875], ["Pt", "4e", 0.25, 0.001, 0.6952], ["Zn", "2b", 0.25, 0.75, 0.2074]], "relaxed_in": "r²SCAN", "starting_structure": "a calculated one from the Alexandria database"}, "ground_state": {"method": "r²SCAN", "program": "dft", "energy_above_hull_meV_per_atom": 18, "magnetic_order": "none"}, "notes_on_the_results": {"notes": ["The free electrons' plasma energy is 5.79 eV (6.9 along a, 4.6 along b and 5.6 along c). The plasmon is given for light polarised along a, where the crystal conducts best. That polarisation's ε₁ first rises through zero at 2.89 eV, but with an ε₂ of 8.0 that is too damped to count as a plasmon. The lowest zero that is sharp, or has little loss, is the plasmon at 12.32 eV.", "For light polarised along a, the ε₂ of the transitions between bands is already over 1 at 0.3 eV, the lowest energy that is looked at, so no onset is given. A clear window, in which it stays under 1 just above the plasmon, is looked for only where the plasmon lies under 5 eV.", "At 633 nm, by axis, ε is −14 + 12i along a, −0.15 + 21i along b and −8.2 + 21i along c. Depending on the polarisation, it reflects 74% along a, 55% along b and 63% along c, a contrast of 19 points.", "The absorption of a small sphere of it in water has no strong, clear peak between 0.5 and 5 eV, but rises to 51 μm² per μm³ by 5 eV. The sphere's plasmon needs ε₁ near −3.5 and a small ε₂.", "From 2.89 eV to 5.08 eV, ε₁ is negative for one polarisation and positive for another, and that is the widest of several such stretches. But to count as hyperbolic it has to be larger in size than ε₂ in both, and no such range is 0.05 eV wide. Within that stretch it comes nearest at 3.48 eV, where ε is 1.9 + 9.7i along a, −0.99 + 12i along b and −1.6 + 12i along c.", "The remaining notes are on the crystal's structure and ground state.", "The crystal lies 18 meV per atom above another structure of this formula, one from OQMD in space group I4/mmm."]}, "run_times": {"this_property": ["r²SCAN single point with independent-particle optics (8 atoms, 490 k-points, 245-point k-mesh for the optics, 131 bands, k·p interpolation between the k-points): 2.0 min on 4 vCPUs (Intel Xeon)."]}}